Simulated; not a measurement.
{"formula": "Fe4Ir5Ga", "space_group": "P4/mmm", "property": "Mössbauer parameters", "of": {"nucleus": "193Ir"}, "method": {"name": "r²SCAN", "program": "dft", "known_error": "These runs use the DFT code's usual PAW data, as the ground state did."}, "notes": ["The hyperfine field rests on the calculated magnetic order, leaves out its orbital and dipolar parts, which can be as large, and isn't given as a value. It has hardly been tested at this nucleus, and may be several times off.", "Spin–orbit coupling is left out, which can move the gradients at and beside Ir. In our tests it moved some heavy elements' by next to nothing, and Bi's in Bi₂Se₃ by over half.", "The gradients are those of the magnetic state, whose order, uneven filling of the orbitals or slight distortion can give a site a gradient or an asymmetry that the structure's symmetry forbids.", "The remaining notes are on the crystal's structure and ground state.", "r²SCAN puts the magnetic metals Cr, Fe and Co too low in energy beside many of their compounds, so one that has been made can seem unstable, most of all where that element is among its competing phases.", "r²SCAN can give a metal moments that are too large, or that the real one lacks, and can choose the wrong order."], "caution": "The crystal's structure or ground state is in some doubt; see the notes after the results.", "structure": {"cell": {"a": 2.998, "c": 14.997}, "sites": [["Fe", "2g", 0, 0, 0.0992], ["Fe", "2g", 0, 0, 0.2974], ["Ir", "1c", 0.5, 0.5, 0], ["Ir", "2h", 0.5, 0.5, 0.199], ["Ir", "2h", 0.5, 0.5, 0.4], ["Ga", "1b", 0, 0, 0.5]], "relaxed_in": "r²SCAN", "starting_structure": "a calculated one from the Alexandria database"}, "values": {"sites": {"Ir1": {"isomer_shift_mm_per_s": 0.11, "quadrupole_splitting_mm_per_s": -0.08, "Vzz_1e21_V_per_m2": -0.5, "asymmetry": 0, "Vzz_axis": "along c", "contact_hyperfine_field_T": null}, "Ir2": {"isomer_shift_mm_per_s": 0.1, "quadrupole_splitting_mm_per_s": -0.09, "Vzz_1e21_V_per_m2": -0.59, "asymmetry": 0, "Vzz_axis": "along c", "contact_hyperfine_field_T": null}, "Ir3": {"isomer_shift_mm_per_s": -0.65, "quadrupole_splitting_mm_per_s": -0.2, "Vzz_1e21_V_per_m2": -1.32, "asymmetry": 0, "Vzz_axis": "along c", "contact_hyperfine_field_T": null}}, "mean_isomer_shift_mm_per_s": -0.2}, "ground_state": {"method": "r²SCAN", "program": "dft", "energy_above_hull_meV_per_atom": 14, "magnetic_order": "antiferromagnetic"}, "notes_on_the_results": {"notes": ["The parameters are for atoms at rest. Velocities are for the γ ray of 73 keV. The splitting has the sign of eQVzz, for the ground level's tabulated quadrupole moment Q of +751 mb (Stone, IAEA, INDC(NDS)-0833, 2021). A site's number counts its element's sites in the structure's order.", "At Ir1 the calculation gives a contact hyperfine field of zero.", "At Ir2 the calculation gives a contact hyperfine field of zero.", "At Ir3 the calculation gives a contact hyperfine field of zero.", "By Löwdin's projections in the DFT code, Ir1's d orbitals hold 8.14 electrons, and dxy + dx²−y² − (dxz + dyz)/2 − dz² is 0.00, with z along the axis of Vzz; Ir2's d orbitals hold 8.14 electrons, and dxy + dx²−y² − (dxz + dyz)/2 − dz² is 0.00, with z along the axis of Vzz; Ir3's d orbitals hold 8.16 electrons, and dxy + dx²−y² − (dxz + dyz)/2 − dz² is −0.02, with z along the axis of Vzz. These counts move charge from anions to cations, so they compare only between sites with like neighbours, and to about 0.03 electron. A positive imbalance makes Vzz more positive, but uneven p orbitals, which aren't counted, often outweigh it.", "The isomer shift is against Ir metal, from the density at the nucleus by a straight line that is fitted to the measured shifts of 7 sites. So few sites make the known error itself unsure, and five of them are complex ions, which we calculated in salts of our own choice.", "The remaining notes are on the crystal's structure and ground state.", "The crystal's relaxation moved far from the starting structure."]}, "run_times": {"this_property": ["r²SCAN single point with electric field gradients (20 atoms, 675 k-points, spin-polarised): 6.8 min on 16 vCPUs (Intel Xeon).", "r²SCAN single point with electric field gradients on a coarser k-mesh as a check (20 atoms, 324 k-points, spin-polarised): 6.1 min on 4 vCPUs (Intel Xeon).", "r²SCAN single point (20 atoms, 324 k-points, spin-polarised): 30 s on 16 vCPUs (AMD EPYC).", "Together these used 2.4 vCPU-hours."]}}